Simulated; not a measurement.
{"formula": "LuSF", "space_group": "R-3m", "property": "Seebeck coefficient against doping and temperature", "of": {"carriers": "electrons"}, "method": {"name": "Boltzmann equation at a constant relaxation time, on HSE06's bands with spin–orbit coupling, as our own script fitted them to its levels and r²SCAN's", "program": "The DFT code and BoltzTraP2 26.3.1", "known_error": "In our only tests with gaps over 1 eV in r²SCAN, on three oxides and TiCoSb, whose gaps reach 2.2 eV, it fell short of all 14 measured coefficients, typically by a third. Our checks add no k-points between the lines that a note describes, so a value can occasionally be off by several times what they show, above all where many bands cross near an edge, as in a supercell."}, "notes": ["Each mass is that of one parabolic band with as many electrons and the same conductivity or Seebeck coefficient.", "The values without an axis are for grains of all orientations side by side.", "While one sign of carrier conducts, the coefficient depends on how the relaxation time changes with energy, and not on its length. The second set of values has scattering in proportion to the density of states, which in doped crystals missed measurements by more, nearly always falling short, and sometimes had the wrong sign.", "The highest power factor is sought among the dopings of 10¹⁷ to 10²¹ per cm³ that give the coefficient the carriers' own sign, and leave the Fermi level within 0.5 eV of the gap.", "Doping only moves the Fermi level in the static crystal's bands, which is crude at 10²¹ per cm³. Phonon drag and polarons are left out, and whether the crystal can be so doped or so heated isn't calculated.", "The remaining notes are on the crystal's structure and ground state.", "A real form can lie above another if it is made at high pressure or temperature. DFT can also misrank two forms, as r²SCAN puts rutile above anatase, and hcp Co above bcc.", "The gap in r²SCAN is typically 20 to 30% too narrow, by our tests."], "caution": "The crystal's structure or ground state is in some doubt; see the notes after the results.", "values": {"net_doping_per_cm3": [1e+18, 1e+19, 1e+20, 1e+21], "seebeck_coefficient_microvolt_per_K": {"300 K": [-530, -333, -151, -41], "600 K": [-621, -423, -231, -81], "900 K": [-676, -478, -283, -115]}, "seebeck_coefficient_with_scattering_by_density_of_states_microvolt_per_K": {"300 K": [-483, -288, -113, -19], "600 K": [-571, -373, -184, -42], "900 K": [-622, -424, -230, -70]}, "seebeck_coefficient_by_axis_microvolt_per_K": {"a": {"300 K": [-530, -334, -153, -44], "600 K": [-624, -426, -235, -87], "900 K": [-682, -484, -289, -123]}, "c": {"300 K": [-527, -330, -148, -33], "600 K": [-613, -415, -222, -62], "900 K": [-658, -460, -264, -86]}}, "conductivity_over_relaxation_time_1e18_per_ohm_m_s": {"300 K": [0.051, 0.51, 5.0, 45], "600 K": [0.049, 0.49, 4.8, 43], "900 K": [0.047, 0.47, 4.6, 42]}, "conductivity_over_relaxation_time_by_axis_1e18_per_ohm_m_s": {"a": {"300 K": [0.055, 0.55, 5.4, 51], "600 K": [0.054, 0.54, 5.3, 50], "900 K": [0.052, 0.52, 5.2, 49]}, "c": {"300 K": [0.043, 0.43, 4.1, 32], "600 K": [0.039, 0.39, 3.8, 30], "900 K": [0.035, 0.35, 3.5, 27]}}, "fermi_level_above_the_conduction_band_bottom_eV": {"300 K": [-0.09, -0.03, 0.05, 0.25], "600 K": [-0.24, -0.12, 0.01, 0.24], "900 K": [-0.42, -0.24, -0.05, 0.22]}, "conductivity_mass_in_electron_masses": {"300 K": [0.55, 0.55, 0.56, 0.63], "600 K": [0.58, 0.58, 0.58, 0.65], "900 K": [0.61, 0.61, 0.61, 0.67]}, "seebeck_mass_in_electron_masses": {"300 K": [1.3, 1.3, 1.3, 1.4], "600 K": [1.3, 1.3, 1.4, 1.4], "900 K": [1.4, 1.4, 1.4, 1.4]}, "highest_power_factor_over_relaxation_time_1e10_W_per_m_K2_s": {"300 K": 12, "600 K": 32, "900 K": 56}, "doping_at_that_power_factor_per_cm3": {"300 K": 1e+20, "600 K": 4e+20, "900 K": 7e+20}, "seebeck_coefficient_at_that_power_factor_microvolt_per_K": {"300 K": -133, "600 K": -134, "900 K": -138}, "gap_of_these_bands_eV": 3.31}, "structure": {"cell": {"a": 3.913, "c": 24.841}, "sites": [["Lu", "3a", 0, 0, 0], ["Lu", "3b", 0, 0, 0.5], ["S", "6c", 0, 0, 0.1088], ["F", "6c", 0, 0, 0.3189]], "relaxed_in": "r²SCAN", "starting_structure": "a measured one from the Crystallography Open Database"}, "ground_state": {"method": "r²SCAN", "program": "dft", "energy_above_hull_meV_per_atom": 22, "magnetic_order": "none"}, "notes_on_the_results": {"notes": ["The bands are r²SCAN's, corrected by a fit to HSE06's own levels at 49 k-points. Near the edges the fit misses a point that is left out of it by about 2 meV, on average.", "The bands have a gap of 3.31 eV, against a gap of 2.67 eV in r²SCAN with spin–orbit coupling.", "Within 0.3 eV of their bottom, the conduction bands have minima at the zone-boundary point k = (0, 0.5, 1) (3 valleys). Here k is in the reciprocal axes of the conventional cell. Valleys with a barrier of under 15 meV between them count as one. Where two bands cross, the interpolation can make the crossing look like a valley.", "The sums count the calculated bands' states within 1.2 eV of the band edges, with BoltzTraP2's limit on the Fermi function's argument (fd._FD_XMAX) set to 60. For the second set, our script finds the mean squared velocity at each energy in bins of 0.005 meV, on up to eight randomly shifted k-meshes.", "BoltzTraP2 interpolated the bands from 445 k-points that symmetry leaves distinct, and misses further points near the edges by about 1 meV. The crystal's lattice planes lie up to 8.3 Å apart, so each k-point near a band edge was put on a line of 12 across the zone, at right angles to those planes. As a check, the sums were repeated with lines of half as many, and with a Fourier series that is smoother from one line to the next, each time with other random shifts. That changes the given tables of Seebeck coefficients and conductivities by 1% or less, with a coefficient's size taken as at least 86 μV/K and at most 500.", "The remaining notes are on the crystal's structure and ground state.", "The crystal lies 22 meV per atom above another structure of this formula, one from our own calculations in space group Pnma."]}, "run_times": {"this_property": ["r²SCAN+SOC single point with band energies, 2 runs (6 atoms, 100 k-points): 5 s (bands at 49 k-points) and 9 s (bands at 119 k-points) on 16 vCPUs (AMD EPYC).", "r²SCAN+SOC single point with band energies, 3 runs (6 atoms, 100 k-points): from 16 s (bands at 8 k-points) to 29 s (bands at 33 k-points) on 4 vCPUs (Intel Xeon), summing to 61 s.", "Gaussian-process model of a hybrid's correction to the bands, 3 runs: 1 s each on 4 vCPUs (AMD EPYC), summing to 3 s.", "HSE06+SOC single point with band energies, 2 runs (6 atoms, 49 k-points, light settings): 42 s (bands at 23 k-points) and 95 s (bands at 18 k-points) on 16 vCPUs.", "r²SCAN+SOC single point with band energies, 2 runs (6 atoms, 100 k-points): 14 s (bands at 148 k-points) and 14 s (bands at 147 k-points) on 16 vCPUs (Intel Xeon).", "BoltzTraP2, band interpolation and Boltzmann transport, 3 runs (6 atoms, 4 bands): from 10 s (445 irreducible k-points) to 12 s (304 irreducible k-points) on 4 vCPUs (AMD EPYC), summing to 34 s.", "BoltzTraP2, band interpolation and search for valleys (6 atoms, 4 bands, 156 irreducible k-points): 4 s on 4 vCPUs (AMD EPYC).", "Together these used 55 vCPU-minutes."]}}